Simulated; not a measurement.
{"formula": "Na2HfSnTe4", "space_group": "P2/m", "property": "Mössbauer parameters", "of": {"nucleus": "119Sn"}, "method": {"name": "r²SCAN+rVV10", "program": "dft", "known_error": "In our tests its isomer shifts missed 27 measured ones by 0.12 mm/s on average, and its splittings were typically a quarter off, and too large for tin(II)."}, "notes": ["The parameters are for atoms at rest. Velocities are for the γ ray of 23.87 keV. The splitting has the sign of eQVzz, for the excited level's tabulated quadrupole moment Q of −132 mb (Stone, IAEA, INDC(NDS)-0833, 2021).", "The isomer shift is against CaSnO₃ or SnO₂, from the density at the nucleus by a straight line that is fitted to the measured shifts of 27 sites. How well it ranks similar crystals hasn't been tested.", "Spin–orbit coupling is left out, which can move the gradients at and beside Hf, Sn and Te. In our tests it moved some heavy elements' by next to nothing, and Bi's in Bi₂Se₃ by over half."], "caution": "The crystal's structure or ground state is in some doubt; see the notes after the results.", "values": {"sites": {"Sn": {"isomer_shift_mm_per_s": 3.56, "quadrupole_splitting_mm_per_s": -0.16, "Vzz_1e21_V_per_m2": 1.89, "asymmetry": 0.23, "Vzz_axis": "at 15° to its shortest bond (to Te)"}}}, "structure": {"cell": {"a": 7.658, "b": 4.279, "c": 7.691, "beta": 107.84}, "sites": [["Na", "1a", 0, 0, 0], ["Na", "1e", 0.5, 0.5, 0], ["Hf", "1f", 0, 0.5, 0.5], ["Sn", "1g", 0.5, 0, 0.5], ["Te", "2m", 0.2252, 0, 0.7213], ["Te", "2n", 0.2351, 0.5, 0.2702]], "relaxed_in": "r²SCAN+rVV10", "starting_structure": "a calculated one from the Alexandria database"}, "ground_state": {"method": "r²SCAN+rVV10", "program": "dft", "energy_above_hull_meV_per_atom": 19, "magnetic_order": "none"}, "notes_on_the_results": {"notes": ["By Löwdin's projections, Sn's valence shell holds 1.88 s and 1.93 p electrons, of which the p orbital along the axis of Vzz holds 0.62 electrons, and the two across it 0.65 each on average. These counts move charge from anions to cations, so they compare only between sites with like neighbours, and to about 0.03 electron. In our tests an imbalance of under 0.2 electron followed the gradient poorly. In a few test crystals an s electron was worth about +3.6 mm/s of shift, and a p electron −0.4.", "The remaining notes are on the crystal's structure and ground state.", "The ground state's bands, in r²SCAN+rVV10, touch or overlap only slightly, and that functional can close a real gap."]}, "run_times": {"this_property": ["r²SCAN+rVV10 single point with electric field gradients, 2 runs (8 atoms): 37 s (784 k-points) and 64 s (1,620 k-points) on 16 vCPUs (Intel Xeon).", "r²SCAN+rVV10 single point (8 atoms, 384 k-points): 22 s on 16 vCPUs (Intel Xeon).", "Together these used 33 vCPU-minutes."]}}